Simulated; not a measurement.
{"formula": "LiSm2OsO6", "space_group": "P2_1/c", "property": "surface energy and band edges", "of": {"face": "(0 0 1)", "terminations": ["1.5 O (out of 2 O), with LiOs at 0.40 Å beneath it as cut", "0.5 O (out of 2 O), with Sm2O2 at 1.49 Å, 2 O at 3.00 Å, LiOs at 3.40 Å, 2 O at 3.81 Å, Sm2O2 at 5.32 Å, 2 O at 6.83 Å and LiOs at 7.23 Å beneath it as cut"]}, "method": {"name": "r²SCAN on a slab", "program": "our DFT code"}, "notes": ["The cut shares one plane's atoms unevenly between the two sides, and a face that ends in a whole plane can have very different values.", "The slab's two sides differ, so its energy and stress are their means, and any pair of numbers is in the order of the terminations.", "The slab is bare and stoichiometric. A learned potential (PET-OMat) chose its cut.", "The values leave out spin–orbit coupling.", "The remaining notes are on the crystal's structure and ground state.", "Sm is calculated as trivalent, with its 4f electrons held in the core, so their moment and levels are left out. Its PAW file is pslibrary's, regenerated with an added f projector that was set by agreement with VASP.", "Sm's empty 4f level may really lie below the conduction band, and narrow the gap.", "A non-collinear magnetic order, of which none was calculated, may be lower.", "With spin–orbit coupling a gap in r²SCAN is usually too narrow, so it needn't be nearer the real one than the gap without.", "The ground state's values with spin–orbit coupling are our DFT code's without it, plus the changes that VASP finds in r²SCAN, since our DFT code can't add it with our PAW files that hold 4f electrons in the core.", "The magnetic orders were compared without spin–orbit coupling, which is strong on Os, and can change which is lowest.", "r²SCAN can choose the wrong magnetic order, or give one to a crystal that really has none."], "caution": "Some of these results are doubtful; see the notes after them.", "values": {"mean_surface_energy_J_per_m2": null, "ionisation_energy_eV": null, "electron_affinity_eV": null}, "structure": {"cell": {"a": 5.367, "b": 5.762, "c": 9.295, "beta": 124.53}, "sites": [["Li", "2a", 0, 0, 0], ["Sm", "4e", 0.2301, 0.0739, 0.7487], ["Os", "2d", 0.5, 0, 0.5], ["O", "4e", 0.1505, 0.1835, 0.4499], ["O", "4e", 0.2669, 0.7097, 0.4442], ["O", "4e", 0.3598, 0.0347, 0.2552]], "relaxed_in": "r²SCAN", "starting_structure": "a calculated one from the Materials Project", "slab": {"atoms": 120, "thickness_A": 23.0, "surface_cell": {"a": 7.87, "b": 7.87, "gamma": 94.1}}}, "ground_state": {"method": "r²SCAN", "program": "our DFT code", "energy_above_hull_meV_per_atom": 0, "magnetic_order_without_4f_moments": "antiferromagnetic"}, "notes_on_the_results": {"notes": ["Those differ slightly, which adds to the error of any difference between the runs, and can by itself fail a check.", "As cut, the slab has an electric field inside, from a polar cut or from charge that passes between its sides, and it wasn't relaxed. Another termination of this face needn't have one. Such a field tilts a slab's levels, and makes its energy depend on its thickness. So its figures are unreliable, and none is given as a value.", "The cut breaks 17.8 Sm–O (2.35 to 2.70 Å), 4.9 Li–O (2.05 to 2.15 Å) and 4.9 Os–O (1.96 to 1.97 Å) bonds per nm², for the two new faces together.", "The remaining notes are on the crystal's structure and ground state.", "The ground state's band edges weren't searched for again with spin–orbit coupling, so its gap with that may be too wide.", "Without a U, the gap in r²SCAN of a compound with moments on an open d shell can be several times too narrow."], "on_the_method": {"known_error": "None applies, since it gives no value."}}, "run_times": {"this_property": ["The learned potential PET-OMat, first guess at the structure, which DFT may not use (40 atoms): 9 s on 4 vCPUs (Intel Xeon).", "The learned potential PET-OMat, screening and relaxations of candidate slabs, 4 runs: from 2.2 min (at most 96 atoms, 1 face) to 9.8 min (at most 200 atoms, 9 faces) on 16 vCPUs, summing to 21 min.", "Our DFT code, r²SCAN single point, 16 runs (spin-polarised): from 21 s (40 atoms, 24 k-points) to 9.8 min (200 atoms, 4 k-points, cell with vacuum) on 16 vCPUs (AMD EPYC), summing to 41 min.", "Our DFT code, r²SCAN single point, 2 runs (spin-polarised, cell with vacuum): 15 min (120 atoms, 49 k-points) and 36 min (200 atoms, 30 k-points) on 32 vCPUs.", "Our DFT code, r²SCAN relaxation in a fixed cell, 6 runs (spin-polarised, cell with vacuum): from 97 s (80 atoms, 9 k-points, 6 steps) to 5.3 min (200 atoms, 4 k-points, 5 steps) on 16 vCPUs (AMD EPYC), summing to 21 min.", "Our DFT code, r²SCAN single point with band energies, 4 runs (spin-polarised): from 17 s (40 atoms, 16 k-points, bands at 1 k-point) to 10 min (200 atoms, 4 k-points, bands at 14 k-points, cell with vacuum) on 16 vCPUs (AMD EPYC), summing to 23 min.", "Our DFT code, HSE06 single point with band energies (40 atoms, 16 k-points, bands at 1 k-point, spin-polarised): 6.8 min on 32 vCPUs (AMD EPYC).", "Our DFT code, HSE06 single point, 3 runs (spin-polarised, cell with vacuum): from 50 min (80 atoms, 4 k-points) to 2.1 h (120 atoms, 4 k-points) on 32 vCPUs (AMD EPYC), summing to 4.5 h.", "Our DFT code, r²SCAN single point, with its SCF unconverged (120 atoms, 9 k-points, spin-polarised, cell with vacuum): 30 min on 16 vCPUs (AMD EPYC).", "Our DFT code, r²SCAN single point (120 atoms, 9 k-points, spin-polarised, cell with vacuum): 58 min on 32 vCPUs (AMD EPYC).", "Together these used 244 vCPU-hours.", "These runs were for 6 cuts of its faces together."]}}